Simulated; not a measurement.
{"formula": "SiP2", "space_group": "Pa-3", "property": "relaxed structure and ground state", "method": {"name": "revPBE+D3", "program": "dft", "in_general": "The crystal is relaxed with density functional theory in a plane-wave PAW code, using revPBE+D3, with spin. That is revPBE, a GGA functional, with the D3(BJ) correction for dispersion forces. DFT starts from a learned potential's guess (PET-MAD or PET-OMat) where that lies near the starting structure, and from the starting structure too where the guess goes far. A few collinear magnetic orders are tried wherever a moment survives, and the relaxation keeps the starting symmetry unless such an order lowers it. All this is at 0 K, for perfectly ordered crystals, without zero-point energy, spin–orbit coupling or a Hubbard U."}, "structure": {"cell": {"a": 5.618}, "sites": [["Si", "4a", 0, 0, 0], ["P", "8c", 0.3895, 0.3895, 0.3895]], "relaxed_in": "revPBE+D3", "starting_structure": "a measured one from the Crystallography Open Database", "before_relaxation": {"space_group": "Pa-3", "cell": {"a": 5.691}, "sites": [["Si", "4a", 0, 0, 0], ["P", "8c", 0.3906, 0.3906, 0.3906]]}}, "values": {"volume_Å3_per_atom": 14.78, "density_g_per_cm3": 3.37, "formation_energy_eV_per_atom": -0.29, "band_gap_eV": 0.0, "magnetic_order": "none"}, "measured": ["Measured at an unlisted temperature: a = 5.691 Å (Zeitschrift für Kristallographie 167, 1, 1984; COD 8104412). The relaxed volume is 3.8% smaller. In the measured cell, the relaxed fractional coordinates put every atom within 0.02 Å of its measured place."], "notes_on_the_results": {"notes": ["Relaxed SiP₂: space group Pa-3, 12 atoms in the primitive cell, 14.78 Å³ per atom, 3.37 g/cm³", "Neighbours: Si has 6 P at 2.36 Å [SiP₆ octahedron, angles 86 to 94°]. P has 1 P at 2.15 Å and 3 Si at 2.36 Å. The shortest Si–Si distance is 3.97 Å.", "Formation energy: −0.290 eV per atom, from Si (space group Fd-3m) and black P (space group Cmce; measured enthalpies start from red P or else from white P, which lies higher).", "Magnetism: no moments survive from a start with parallel spins.", "Band gap (revPBE+D3): none, so it is a metal. Its electrons could fill whole bands, but these overlap the next by at least 0.82 eV. The density of states at the Fermi level, averaged over about 0.1 eV, is 0.14 per eV per atom."]}, "run_times": {"this_calculation": ["revPBE+D3 single point, 4 runs (12 atoms): from 4 s (54 k-points, spin-polarised) to 6 s (500 k-points) on 4 vCPUs (AMD EPYC), summing to 19 s.", "revPBE+D3 relaxation (12 atoms, 250 k-points, 5 steps): 7 s on 4 vCPUs (AMD EPYC).", "revPBE+D3 single point with band energies (12 atoms, 250 k-points, bands at 98 k-points): 7 s on 4 vCPUs (AMD EPYC).", "s-dftd3, D3 dispersion energies at several volumes (12 atoms): 1 s on 4 vCPUs (AMD EPYC).", "Together these used 2.3 vCPU-minutes."]}}